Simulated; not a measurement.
{"material": "amorphous Si₀.₉Lu₀.₁O₁.₉₅ on GaN", "family": "amorphous insulators on GaN and silicon carbide", "design": {"channel": "GaN", "host": "Si", "guest": "Lu", "share": 0.1, "nitrogen": 0}, "what": "one cell of amorphous Si₀.₉Lu₀.₁O₁.₉₅", "formula": "Lu4O76Si35", "method": "Quenched from the melt with the learned potential PET-MAD, which also gave the vibrations, and relaxed with its cell in r²SCAN (our DFT code). The gap with vibrations is from one snapshot, so its difference from the gap at rest is noisy. A gap is at Γ. It passes over one filled level for every 20 anions, and up to as many empty ones that are spread over fewer than ten atoms. The optical permittivity is from r²SCAN in VASP.", "check_against_measurements": {"summary": "Barriers for holes were compared with 18 photoemission values from three groups, mostly of simple oxides on GaN. A change of insulator within one group's values was 0.63 eV off, against 1.03 eV for predicting no change, but among the metal oxides alone it was hardly better than predicting no change. Barriers for electrons failed the same check (1.6 eV off, no better than no change), and oxynitrides, the interface's own dipole and the other properties are unchecked.", "properties": {"barrier for holes": {"bar": "missed, with an error in a change of 0.63 eV, where 0.5 was allowed and predicting no change gives 1.03", "least_change_taken_as_resolved": "0.65 eV"}}, "failed": {"barrier for electrons": "an error in a change of 1.63 eV, against a bar of 0.50 and 1.60 for predicting no change"}}, "known_limit": "Against 12 measured cases on GaN and SiC, ten of this method's conduction edges were within about 0.8 eV, as often high as low. MgO's was about 3 eV too low, and that of an oxide of Al and Ti 1.5 eV too high. So a change in the barrier for electrons between insulators was no better than predicting none.", "caveats": ["By our own rule, a cell is partly crystallised if its cations' strongest Bragg peak is over half a perfect crystal's. Glassy ones have 0.15 to 0.4 of it, and some lie between.", "The hybrid's gaps of these glasses can miss those of real films by about 2 eV either way. Silica's is 9.9 eV against a measured 8.9 (Afanas'ev and Stesmans, 2000), and MgO's barriers on GaN are 2.3 eV for holes and 0.1 for electrons, against a measured 1.2 and 2.8 (Supardan and colleagues, 2019)."], "quench_ps": 13.8, "partly_crystallised": false, "density_g_cm3": 2.746, "optical_permittivity_zz": 2.182, "gap_ev": {"r2scan": 5.157, "hse06": 6.296, "dielectric_dependent_pbe0": 9.172, "dielectric_dependent_pbe0_with_vibrations": 8.688}, "cations": {"Lu": {"anions_around": 6.0, "median_bond_angstrom": 2.299}, "Si": {"anions_around": 4.0, "median_bond_angstrom": 1.622}}, "largest_force_left_ev_angstrom": 0.049, "structure_from_learned_potential": {"lattice_angstrom": [[11.985, 0.0, 0.0], [0.0, 11.985, 0.0], [0.0, 0.0, 11.985]], "sites_fractional": [["Si", 0.8014, 0.7211, 0.1118], ["Si", 0.7019, 0.9425, 0.0585], ["Si", 0.0229, 0.2964, 0.0436], ["Lu", 0.9683, 0.6195, 0.5766], ["Si", 0.9561, 0.9394, 0.7991], ["O", 0.3654, 0.0347, 0.2706], ["O", 0.93, 0.3585, 0.3497], ["O", 0.3084, 0.9874, 0.7826], ["Si", 0.9224, 0.528, 0.0446], ["O", 0.5321, 0.7789, 0.9371], ["O", 0.753, 0.3027, 0.4598], ["O", 0.9721, 0.458, 0.7063], ["Si", 0.6, 0.5065, 0.3287], ["O", 0.712, 0.7006, 0.4455], ["O", 0.5252, 0.9429, 0.7949], ["O", 0.2585, 0.9209, 0.1193], ["O", 0.3765, 0.1664, 0.4598], ["O", 0.442, 0.6943, 0.4914], ["O", 0.3244, 0.3103, 0.225], ["Lu", 0.9024, 0.0308, 0.515], ["O", 0.1476, 0.1284, 0.7922], ["Si", 0.807, 0.743, 0.7515], ["Lu", 0.5338, 0.1445, 0.0144], ["Si", 0.6429, 0.9664, 0.4168], ["O", 0.6902, 0.9361, 0.9214], ["O", 0.2994, 0.4927, 0.7381], ["Si", 0.2612, 0.5404, 0.6181], ["O", 0.3759, 0.092, 0.0506], ["O", 0.9307, 0.3951, 0.0649], ["Si", 0.2632, 0.8068, 0.0508], ["O", 0.0721, 0.7648, 0.615], ["Si", 0.681, 0.7315, 0.3162], ["Si", 0.7052, 0.1929, 0.5158], ["O", 0.8324, 0.6101, 0.7513], ["O", 0.7532, 0.1679, 0.9416], ["O", 0.5927, 0.636, 0.2802], ["O", 0.4108, 0.8423, 0.6467], ["Si", 0.8203, 0.4126, 0.4125], ["O", 0.0571, 0.9034, 0.4435], ["Si", 0.4112, 0.7229, 0.9512], ["O", 0.5061, 0.2069, 0.2909], ["Si", 0.8783, 0.4901, 0.8019], ["O", 0.9166, 0.0344, 0.8857], ["Si", 0.426, 0.5243, 0.7774], ["Si", 0.0698, 0.3915, 0.6397], ["O", 0.5353, 0.2071, 0.8347], ["O", 0.8332, 0.7592, 0.6165], ["O", 0.6032, 0.0137, 0.1083], ["O", 0.4797, 0.4081, 0.817], ["Si", 0.0193, 0.2731, 0.4077], ["Si", 0.1346, 0.8626, 0.5513], ["O", 0.6513, 0.8671, 0.3221], ["O", 0.2545, 0.8304, 0.491], ["O", 0.9737, 0.1492, 0.4212], ["O", 0.5113, 0.4286, 0.2654], ["O", 0.7961, 0.7143, 0.2472], ["Si", 0.7707, 0.8025, 0.5067], ["O", 0.0103, 0.5959, 0.1246], ["O", 0.7022, 0.8078, 0.0868], ["O", 0.8205, 0.0062, 0.0802], ["O", 0.8014, 0.5928, 0.0634], ["O", 0.9864, 0.6818, 0.4196], ["O", 0.3104, 0.2648, 0.8601], ["O", 0.0347, 0.3168, 0.5377], ["O", 0.6787, 0.7741, 0.7744], ["O", 0.0277, 0.8011, 0.2472], ["O", 0.4954, 0.5698, 0.6682], ["O", 0.4508, 0.0567, 0.6318], ["Si", 0.4292, 0.2837, 0.7959], ["Si", 0.4481, 0.1767, 0.5738], ["Si", 0.1776, 0.2535, 0.8304], ["O", 0.1167, 0.3193, 0.1362], ["O", 0.2761, 0.6726, 0.6313], ["O", 0.7703, 0.1621, 0.6301], ["O", 0.3068, 0.8073, 0.919], ["O", 0.9531, 0.1809, 0.0474], ["O", 0.0921, 0.2978, 0.9252], ["Si", 0.4678, 0.5664, 0.5336], ["Si", 0.4393, 0.1077, 0.353], ["Si", 0.3473, 0.7632, 0.5602], ["Si", 0.0284, 0.7322, 0.1294], ["O", 0.5752, 0.2126, 0.5441], ["O", 0.1331, 0.5054, 0.5891], ["O", 0.9461, 0.5334, 0.9107], ["O", 0.9164, 0.7776, 0.0679], ["O", 0.8625, 0.8638, 0.4221], ["O", 0.0901, 0.9225, 0.8216], ["O", 0.7287, 0.4653, 0.3238], ["O", 0.4021, 0.2666, 0.6629], ["O", 0.4184, 0.6094, 0.8799], ["O", 0.1993, 0.1288, 0.1825], ["O", 0.5626, 0.5097, 0.4604], ["Si", 0.9867, 0.8049, 0.3756], ["Si", 0.6063, 0.8557, 0.8559], ["Lu", 0.7143, 0.2377, 0.7899], ["Si", 0.1772, 0.0021, 0.7558], ["O", 0.1518, 0.3284, 0.7212], ["O", 0.5212, 0.0164, 0.412], ["O", 0.1619, 0.9762, 0.6228], ["O", 0.9313, 0.9795, 0.6745], ["O", 0.1397, 0.2762, 0.345], ["O", 0.366, 0.7166, 0.0815], ["O", 0.1407, 0.7537, 0.0616], ["Si", 0.3024, 0.0457, 0.15], ["Si", 0.1985, 0.2582, 0.224], ["O", 0.6833, 0.9024, 0.5329], ["O", 0.8924, 0.8186, 0.8207], ["Si", 0.8609, 0.0996, 0.9898], ["O", 0.8598, 0.4985, 0.5054], ["Si", 0.4197, 0.9573, 0.7142], ["Si", 0.4618, 0.3127, 0.2136], ["O", 0.7262, 0.079, 0.4311], ["O", 0.5101, 0.2945, 0.0919], ["O", 0.7894, 0.3926, 0.8101], ["O", 0.3487, 0.4988, 0.5231]]}, "structure_after_r2scan": {"lattice_angstrom": [[11.948, 0.073, 0.187], [0.073, 12.006, -0.604], [0.187, -0.604, 12.254]], "sites_fractional": [["Si", 0.8023, 0.7331, 0.103], ["Si", 0.7072, 0.9582, 0.0611], ["Si", 0.0188, 0.307, 0.0458], ["Lu", 0.9698, 0.6139, 0.5701], ["Si", 0.9565, 0.95, 0.7891], ["O", 0.3529, 0.0437, 0.2673], ["O", 0.9276, 0.3343, 0.3578], ["O", 0.3114, 0.9938, 0.7882], ["Si", 0.9171, 0.5323, 0.0315], ["O", 0.5217, 0.8038, 0.9313], ["O", 0.7441, 0.2989, 0.4668], ["O", 0.9648, 0.4577, 0.6945], ["Si", 0.6071, 0.4935, 0.3303], ["O", 0.7214, 0.6987, 0.4374], ["O", 0.5292, 0.9552, 0.7877], ["O", 0.2429, 0.925, 0.1188], ["O", 0.3728, 0.1615, 0.4689], ["O", 0.4491, 0.6755, 0.5016], ["O", 0.3153, 0.323, 0.2259], ["Lu", 0.9002, 0.0355, 0.5209], ["O", 0.1516, 0.1386, 0.7853], ["Si", 0.8066, 0.7519, 0.7484], ["Lu", 0.5431, 0.1325, 0.0113], ["Si", 0.6378, 0.9629, 0.4168], ["O", 0.6707, 0.9608, 0.931], ["O", 0.3082, 0.4939, 0.742], ["Si", 0.2692, 0.5333, 0.6266], ["O", 0.3927, 0.0614, 0.048], ["O", 0.9212, 0.4038, 0.0569], ["Si", 0.2583, 0.8056, 0.0516], ["O", 0.0716, 0.76, 0.6145], ["Si", 0.6827, 0.7214, 0.3153], ["Si", 0.7023, 0.1915, 0.5201], ["O", 0.8371, 0.6207, 0.7529], ["O", 0.7467, 0.1853, 0.9465], ["O", 0.601, 0.6183, 0.2849], ["O", 0.4114, 0.8361, 0.6521], ["Si", 0.8161, 0.399, 0.4147], ["O", 0.0656, 0.89, 0.4524], ["Si", 0.4121, 0.7315, 0.9469], ["O", 0.4892, 0.2136, 0.2982], ["Si", 0.875, 0.4983, 0.7943], ["O", 0.9057, 0.0564, 0.866], ["Si", 0.4368, 0.5204, 0.7762], ["Si", 0.0742, 0.3896, 0.6415], ["O", 0.5317, 0.2064, 0.8393], ["O", 0.8238, 0.7587, 0.6146], ["O", 0.6177, 0.0351, 0.1292], ["O", 0.4871, 0.4053, 0.8131], ["Si", 0.0226, 0.2585, 0.4092], ["Si", 0.1385, 0.8516, 0.555], ["O", 0.6438, 0.8543, 0.3255], ["O", 0.2591, 0.8053, 0.4963], ["O", 0.9814, 0.1351, 0.4231], ["O", 0.5099, 0.4249, 0.269], ["O", 0.7897, 0.7173, 0.2324], ["Si", 0.7686, 0.8043, 0.5086], ["O", 0.0026, 0.5964, 0.1166], ["O", 0.7113, 0.8241, 0.0745], ["O", 0.8285, 0.0179, 0.0613], ["O", 0.7985, 0.6052, 0.0432], ["O", 0.9834, 0.6736, 0.419], ["O", 0.3068, 0.2809, 0.8674], ["O", 0.0465, 0.3099, 0.5362], ["O", 0.6786, 0.7844, 0.7792], ["O", 0.0257, 0.7924, 0.2565], ["O", 0.5071, 0.5575, 0.6694], ["O", 0.448, 0.0439, 0.6229], ["Si", 0.4282, 0.2827, 0.803], ["Si", 0.4441, 0.1654, 0.5786], ["Si", 0.1766, 0.2654, 0.8316], ["O", 0.1048, 0.3285, 0.144], ["O", 0.2805, 0.6665, 0.641], ["O", 0.7724, 0.1675, 0.6278], ["O", 0.2962, 0.7979, 0.9195], ["O", 0.9515, 0.1914, 0.0427], ["O", 0.092, 0.3082, 0.9316], ["Si", 0.477, 0.5517, 0.539], ["Si", 0.4329, 0.1102, 0.352], ["Si", 0.3499, 0.7491, 0.568], ["Si", 0.0281, 0.7299, 0.1332], ["O", 0.5718, 0.2052, 0.556], ["O", 0.1412, 0.4987, 0.5986], ["O", 0.9488, 0.5298, 0.9012], ["O", 0.9234, 0.7848, 0.0752], ["O", 0.8653, 0.8616, 0.4317], ["O", 0.0884, 0.938, 0.8192], ["O", 0.7337, 0.4422, 0.321], ["O", 0.394, 0.2532, 0.6756], ["O", 0.4369, 0.6126, 0.8792], ["O", 0.2062, 0.14, 0.1551], ["O", 0.576, 0.4983, 0.4616], ["Si", 0.9895, 0.7955, 0.3838], ["Si", 0.5994, 0.8727, 0.8556], ["Lu", 0.7104, 0.2469, 0.7963], ["Si", 0.1815, 0.0078, 0.7568], ["O", 0.1456, 0.3362, 0.7302], ["O", 0.5215, 0.0213, 0.3969], ["O", 0.1737, 0.967, 0.6272], ["O", 0.9374, 0.9759, 0.6661], ["O", 0.138, 0.265, 0.3382], ["O", 0.3722, 0.732, 0.0765], ["O", 0.1447, 0.7408, 0.07], ["Si", 0.3042, 0.0443, 0.1433], ["Si", 0.1931, 0.2652, 0.2159], ["O", 0.6741, 0.9042, 0.53], ["O", 0.8915, 0.8343, 0.8134], ["Si", 0.8566, 0.1155, 0.9821], ["O", 0.8543, 0.4953, 0.503], ["Si", 0.4215, 0.9591, 0.7127], ["Si", 0.4526, 0.3101, 0.2187], ["O", 0.7254, 0.0719, 0.4348], ["O", 0.5008, 0.2806, 0.0974], ["O", 0.7818, 0.4059, 0.8045], ["O", 0.3585, 0.4834, 0.5306]]}, "run_times": ["r²SCAN and HSE06 on the channel's crystal in our DFT code (4 atoms): 11 s on 16 vCPUs (Intel Xeon).", "melt, quench and vibrations of the glass with PET-MAD, 6 runs (115 atoms): 2,272 to 2,447 s each on 4 vCPUs (AMD EPYC).", "r²SCAN relaxation of the glass in our DFT code, 6 runs (115 atoms): 280 to 426 s each on 16 vCPUs (AMD EPYC, Intel Xeon).", "levels of the glass in our DFT code, once with HSE06 and twice with dielectric-dependent PBE0, 6 runs (115 atoms): 407 to 612 s each on 16 vCPUs (AMD EPYC, Intel Xeon).", "melt and quench of the insulator on the channel with PET-MAD, 10 runs (295 atoms): 1,513 to 5,399 s each on 16 vCPUs (AMD EPYC).", "r²SCAN relaxation of the stack in our DFT code, 10 runs (385 atoms): 357 to 681 s each on 16 vCPUs (AMD EPYC, Intel Xeon)."]}